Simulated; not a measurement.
{"formula": "CuMoTeO6", "space_group": "P2_12_12", "property": "electric field gradients and quadrupole couplings", "method": {"name": "r²SCAN+U+rVV10 (U = 3 eV on Cu and 2.7 eV on Mo)", "program": "dft", "known_error": "In our tests on 74 crystals, none a known magnet or with a U, 83 quadrupole couplings lay typically 10% from the measured ones, but small ones can be far off, and in four salts with nearly degenerate d orbitals Fe's Mössbauer splittings were mostly 1.6 to 3 times too large."}, "notes": ["The gradients are for atoms at rest. Vzz is the tensor's principal value of largest size. A coupling is the size of eQVzz/h, for the isotope's tabulated quadrupole moment Q (Stone, IAEA, INDC(NDS)-0833, 2021). A site's number counts its element's sites in the structure's order.", "Spin–orbit coupling is left out, which can move the gradients at and beside Te. In our tests it moved some heavy elements' by next to nothing, and Bi's in Bi₂Se₃ by over half.", "The gradients are those of the magnetic state, whose order, uneven filling of the orbitals or slight distortion can give a site a gradient or an asymmetry that the structure's symmetry forbids. Where it makes a site's atoms differ, the largest is given. An NQR line leaves out the hyperfine field of that order, which would split it.", "The remaining notes are on the crystal's structure and ground state.", "In our tests on ten oxides and oxychlorides of divalent Cu, the gap in r²SCAN with a U missed measured ones by 0.4 eV on average, and was from 1.0 too narrow to 0.4 too wide.", "r²SCAN+U+rVV10 can choose the wrong magnetic order, or give one to a crystal that really has none."], "caution": "Some of these results are doubtful; see the notes after them.", "structure": {"cell": {"a": 4.909, "b": 5.383, "c": 8.714}, "sites": [["Cu", "2a", 0, 0, 0.0293], ["Mo", "2b", 0, 0.5, 0.6964], ["Te", "2b", 0, 0.5, 0.2481], ["O", "4c", 0.1415, 0.2856, 0.576], ["O", "4c", 0.2158, 0.1641, 0.2022], ["O", "4c", 0.2512, 0.1571, 0.8868]], "relaxed_in": "r²SCAN+U+rVV10 (U = 3 eV on Cu and 2.7 eV on Mo)", "starting_structure": "a calculated one from the Open Quantum Materials Database"}, "values": {"sites": {"Cu": {"Vzz_1e21_V_per_m2": -20.9, "asymmetry": 0.05, "Vzz_axis": "at 89° to its shortest bond (to O)", "isotope": "63Cu", "quadrupole_coupling_size_MHz": 111, "highest_NQR_line_MHz": 55.6}, "Mo": {"Vzz_1e21_V_per_m2": -9.9, "asymmetry": 0.59, "isotope": "95Mo", "quadrupole_coupling_size_MHz": 5.27, "highest_NQR_line_MHz": 1.49}, "Te": {"Vzz_1e21_V_per_m2": -50.5, "asymmetry": 0.74}, "O1": {"Vzz_1e21_V_per_m2": -1.75, "asymmetry": 0.84, "isotope": "17O", "quadrupole_coupling_size_MHz": 1.09, "highest_NQR_line_MHz": 0.295}, "O2": {"Vzz_1e21_V_per_m2": -7.23, "asymmetry": 0.61, "isotope": "17O", "quadrupole_coupling_size_MHz": 4.48, "highest_NQR_line_MHz": 1.26}, "O3": {"Vzz_1e21_V_per_m2": 10.7, "asymmetry": 0.48, "isotope": "17O", "quadrupole_coupling_size_MHz": 6.63, "highest_NQR_line_MHz": 1.91}}}, "ground_state": {"method": "r²SCAN+U+rVV10", "program": "dft", "energy_above_hull_meV_per_atom": 22, "magnetic_order": "ferromagnetic", "kind_of_order_is_decided_in_this_method": false}, "notes_on_the_results": {"notes": ["Among the atoms of Cu, Vzz lies along 2 different directions.", "By Löwdin's projections, Cu's d orbitals hold 9.22 electrons, and dxy + dx²−y² − (dxz + dyz)/2 − dz² is −0.71, with z along the axis of Vzz. These counts move charge from anions to cations, so they compare only between sites with like neighbours, and to about 0.03 electron. A positive imbalance makes Vzz more positive, but uneven p orbitals, which aren't counted, often outweigh it.", "Where the asymmetry is near 1, Vzz's sign and axis say little.", "The remaining notes are on the crystal's structure and ground state.", "The magnetic order is undecided, since the lowest states are too close to rank with confidence.", "The gap depends on the order: in r²SCAN+U+rVV10 and on the same k-points, another state, with opposed spins and no net moment, has a gap that is 0.06 eV wider.", "The electrons with a U may settle in several states, and this is the lowest that a search found in this cell."]}, "run_times": {"this_property": ["r²SCAN+U+rVV10 single point with electric field gradients (18 atoms, 200 k-points, spin-polarised): 43 s on 16 vCPUs (AMD EPYC).", "r²SCAN+U+rVV10 single point (18 atoms, 200 k-points, spin-polarised): 56 s on 16 vCPUs (AMD EPYC).", "Together these used 26 vCPU-minutes."]}}